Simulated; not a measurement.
{"formula": "Y2Sc3Pt2", "space_group": "C2/m", "property": "a calculation that gave no result", "of": {"calculation": "magnetocrystalline anisotropy", "settings": {"functional": "r2SCAN", "self-consistent": false}}, "method": {"name": "magnetocrystalline anisotropy, for the crystal as relaxed in r²SCAN", "program": "dft"}, "notes": ["The remaining notes are on the crystal's structure and ground state.", "r²SCAN can give a metal moments that are too large, or that the real one lacks, and can choose the wrong order."], "caution": "The crystal's structure or ground state is in some doubt; see the notes after the results.", "structure": {"cell": {"a": 11.74, "b": 3.683, "c": 8.542, "beta": 116.93}, "sites": [["Y", "4i", 0.3486, 0, 0.2003], ["Sc", "2a", 0, 0, 0], ["Sc", "4i", 0.1212, 0, 0.4374], ["Pt", "4i", 0.3362, 0, 0.7655]], "relaxed_in": "r²SCAN", "starting_structure": "a calculated one from the Alexandria database"}, "ground_state": {"method": "r²SCAN", "program": "dft", "energy_above_hull_meV_per_atom": 61, "magnetic_order": "ferromagnetic", "kind_of_order_is_decided_in_this_method": false}, "notes_on_the_results": {"notes": ["The anisotropy is not settled, since the spins' response to spin–orbit coupling could not be solved.", "The remaining notes are on the crystal's structure and ground state.", "The magnetic order is undecided, since the lowest states are too close to rank with confidence."]}, "run_times": {"this_calculation": ["r²SCAN single point with force-theorem magnetic anisotropy, stopped by an error (7 atoms, 288 k-points, spin-polarised): 63 s on 16 vCPUs (Intel Xeon)."]}}